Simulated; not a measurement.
{"formula": "FeAs4", "space_group": "C222_1", "property": "point defect", "of": {"defect": "Sn on As's site", "site": ["As", "8c", 0.1815, 0.1881, 0.6242]}, "method": {"name": "DD-RSH-CAM supercell at one k-point, with the atoms held where r²SCAN left them after a search in PBEsol, and corrected for its size", "program": "VASP 6.6.1, with our DFT code for the band gap and the permittivities, and pydefect 0.10.1 for the correction", "known_error": "Four deep acceptors' levels were 0.4 to 1.2 eV deeper than measured."}, "notes": ["Charges from +1 to −1 were calculated, in a supercell of 60 atoms whose images lie 11.0 Å apart. There, at one mean-value k-point, away from Γ, VASP relaxed nine defect structures with PBEsol, and then, with r²SCAN, the best at each charge that the defect held. A relaxation stops, often at its first step in the second functional, once it is predicted to gain under 4 meV more in the first or 8 meV in the second, and that gain is counted. One that runs out of steps may have up to 50 meV left. The size correction (after Kumagai and Oba) uses a static permittivity of 28 to 33 by axis. Of two sites it is on the one that is lowest at a charge of −1, by 0.08 eV in PBEsol. Its other charges were started only there, and on another site its levels may differ.", "The remaining notes are on the crystal's structure and ground state.", "r²SCAN puts the magnetic metals Cr, Fe and Co too low in energy beside many of their compounds, so one that has been made can seem unstable, most of all where that element is among its competing phases."], "caution": "Some of these results are doubtful; see the notes after them.", "values": {"host_band_gap_eV": 1.1, "stable_charges": null, "transition_levels": null}, "structure": {"cell": {"a": 5.389, "b": 10.97, "c": 5.931}, "sites": [["Fe", "4b", 0, 0.1787, 0.25], ["As", "8c", 0.1815, 0.1881, 0.6242], ["As", "8c", 0.2189, 0.4772, 0.7022]], "relaxed_in": "r²SCAN", "starting_structure": "a calculated one from the Alexandria database"}, "ground_state": {"method": "r²SCAN", "program": "our DFT code", "energy_above_hull_meV_per_atom": 30, "magnetic_order": "none"}, "notes_on_the_results": {"notes": ["VASP then ran DD-RSH-CAM on two of the defect's structures and on the perfect cell, with the atoms held. Those are the states that were stable in r²SCAN or might become so, and the hybrid hasn't tested any other charge. The valence-band top is the perfect cell's highest level, moved by r²SCAN's step from its k-point to the true top, and the gap of 1.1 eV is DD-RSH-CAM's by our DFT code. DD-RSH-CAM's share of exact exchange falls from 100% at short range to 4% at long range, which is the inverse of the crystal's electronic permittivity, and is half way between at 0.4 Å. Where a band edge is made of d levels whose shell isn't full, DD-RSH-CAM's gap can be far too wide: by 1 to 3 eV in the monoxides from MnO to NiO (Liu et al., 2020, J. Phys.: Condens. Matter 32, 015502). In our tests it is 0.7 eV too wide in TiO₂, whose shell is empty, and in LiCoO₂, whose cobalt has no moment, it is 6.5 eV where HSE06 gives 4.2.", "The defect seems to be neutral at every Fermi level, with no level found in the gap. No positive state was found to be stable in the gap. No negative state was found to be stable in the gap.", "Counting from the valence-band top, the study from r²SCAN's energies, in HSE06's gap of 1.5 eV, has (0/−1) shallow, about 0.016 eV from the valence-band top by a hydrogen-like model.", "At a charge of 0, with one unpaired electron and 57% of the atoms' spin on one Fe, it has 2 Fe at 2.50 to 2.57 Å and 2 As at 2.61 to 2.69 Å, where As had 2 Fe at 2.37 to 2.43 Å and 2 As at 2.46 to 2.59 Å.", "At a charge of 0, DD-RSH-CAM leaves a force of 1.0 eV/Å, net of any in the perfect cell, on an atom, so that state might gain up to some tenths of an eV by relaxing.", "At a charge of 0 the host's own atoms have taken moments in the hybrid, which the runs without spin lack. That can make it far too stable, so these levels and energies can't be trusted.", "In our runs such a defect very seldom keeps an odd electron at every Fermi level, so another stable charge and its level may well have been missed. Only the nearest neighbours are listed, so longer bonds may be left out.", "The remaining notes are on the crystal's structure and ground state.", "Another structure of this formula, one built by analogy with a form of FeP₄, in space group C2/c, lies 13 meV per atom below the crystal.", "At its size, the gap in r²SCAN is typically 20 to 40% too narrow, by our tests, and can be under half the real one."]}, "run_times": {"this_property": ["Our DFT code, r²SCAN DFPT permittivity and Born charges with their ground state (10 atoms, 240 k-points, further k-points of its own for the field's response): 88 s on 16 vCPUs (Intel Xeon).", "Our DFT code, RPA@r²SCAN dielectric matrix at one q-point with its ground state (10 atoms, 4 k-points, 731 empty bands, 150 eV screening cutoff): 20 s on 16 vCPUs (Intel Xeon).", "Our DFT code, DD-RSH-CAM single point (10 atoms, 90 k-points): 2.1 min on 16 vCPUs (Intel Xeon).", "Our DFT code, DD-RSH-CAM's screened stand-in single point with band energies (10 atoms, 90 k-points, bands at 10 k-points): 5.3 min on 16 vCPUs (Intel Xeon).", "Our DFT code, r²SCAN single point (10 atoms, 72 k-points): 19 s on 4 vCPUs (Intel Xeon).", "Our DFT code, HSE06 single point with band energies (10 atoms, 90 k-points, bands at 10 k-points): 3.8 min on 16 vCPUs (Intel Xeon).", "Our DFT code, r²SCAN single point with band energies (10 atoms, 135 k-points, bands at 4 k-points): 19 s on 4 vCPUs (Intel Xeon).", "Our DFT code, r²SCAN DFPT Γ-point phonons, permittivity and Born charges with their ground state (10 atoms, 240 k-points, further k-points of its own for the field's response): 72 s on 16 vCPUs (Intel Xeon).", "pydefect, finite-size charge corrections, 9 runs: 2 to 3 s each on 4 vCPUs (AMD EPYC), summing to 23 s.", "Its runs, timed or not, include those on the perfect crystal, and the semilocal search for the defect's structures."]}}